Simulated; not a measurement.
{"formula": "Ag2GeS3", "space_group": "Cc", "property": "point defect", "of": {"defect": "S vacancy", "site": ["S", "4a", 0.1406, 0.0812, 0.3997]}, "method": {"name": "DD-RSH-CAM supercell at one k-point, with the atoms held where r²SCAN left them after a search in PBEsol, and corrected for its size", "program": "VASP 6.6.1, with our DFT code for the band gap and the permittivities, and pydefect 0.10.1 for the correction", "known_error": "Seven anion vacancies' levels were 0.2 eV from measured ones on average."}, "notes": ["The remaining notes are on the crystal's structure and ground state.", "r²SCAN puts Cu's and Ag's filled d levels too high, so such a compound's gap is typically 0.6 to 1.1 eV too narrow, and can close."], "caution": "Some of these results are doubtful; see the notes after them.", "structure": {"cell": {"a": 6.739, "b": 12.371, "c": 6.639, "beta": 105.44}, "sites": [["Ag", "4a", 0, 0.0971, 0], ["Ag", "4a", 0.0213, 0.2593, 0.5112], ["Ge", "4a", 0.4751, 0.0804, 0.4801], ["S", "4a", 0.1058, 0.4334, 0.3427], ["S", "4a", 0.1252, 0.2753, 0.9027], ["S", "4a", 0.1406, 0.0812, 0.3997]], "relaxed_in": "r²SCAN", "starting_structure": "a calculated one from the Open Quantum Materials Database"}, "values": {"host_band_gap_eV": 1.93, "stable_charges": [0], "further_charges_may_be_stable": true, "transition_levels": []}, "ground_state": {"method": "r²SCAN", "program": "our DFT code", "energy_above_hull_meV_per_atom": 7, "magnetic_order": "none"}, "notes_on_the_results": {"notes": ["Charges from +2 to 0 were calculated, in a supercell of 48 atoms whose images lie 10.3 Å apart. There, at one mean-value k-point, away from Γ, VASP relaxed eight defect structures with PBEsol, and then, with r²SCAN, the best at each charge that the defect held. A relaxation stops, often at its first step in the second functional, once it is predicted to gain under 4 meV more in the first or 8 meV in the second, and that gain is counted. One that runs out of steps may have up to 50 meV left. The size correction (after Kumagai and Oba) uses a static permittivity taken as 9.9 to 11.6 by axis. In our DFT code's perturbation theory with r²SCAN a polar vibration is too near zero in frequency to fix the permittivity, and that vibration is taken as real and very soft. Of three sites it is on the one that is lowest at a charge of +2, by 0.10 and 0.71 eV in PBEsol. Its other charges were started only there, and on another site its levels may differ.", "VASP then ran DD-RSH-CAM on one of the defect's structures and on the perfect cell, with the atoms held. Those are the states that were stable in r²SCAN or might become so, and the hybrid hasn't tested any other charge. The valence-band top is the perfect cell's highest level, moved by r²SCAN's step from its k-point to the true top, and the gap of 1.9 eV is DD-RSH-CAM's by our DFT code. DD-RSH-CAM's share of exact exchange falls from 100% at short range to 14% at long range, which is the inverse of the crystal's electronic permittivity, and is half way between at 0.4 Å.", "The defect is neutral at every Fermi level, with no level found in the gap. No positive state was found to be stable in the gap. No negative state was found to be stable in the gap.", "Counting from the valence-band top, the study from r²SCAN's energies, in HSE06's gap of 1.5 eV, has no level in the gap.", "At a charge of 0, its nearest Ge (at first 2.17 Å away) moves about 0.45 Å inwards, and its 3 nearest Ag (at first 2.52 to 2.58 Å away) move by 0.5 to 0.7 Å outwards.", "No run was made at a negative charge, since the search stops where PBEsol shows no level of the defect's own for more electrons, so such a state isn't ruled out.", "The remaining notes are on the crystal's structure and ground state.", "Started from a learned potential's guess instead, DFT relaxes the crystal into another form, with space group Cc and 21.77 Å³ per atom, which is 7 meV per atom lower.", "The crystal lies 7 meV per atom above another structure of this formula, one from our own calculations in space group Cc too but with its atoms arranged differently."]}, "run_times": {"this_property": ["Our DFT code, r²SCAN DFPT permittivity and Born charges with their ground state (12 atoms, 96 k-points, 8×8×8 k-mesh for the density and further k-points of its own for the field's response): 5.4 min on 16 vCPUs (AMD EPYC).", "Our DFT code, RPA@r²SCAN dielectric matrix at one q-point with its ground state (12 atoms, 3 k-points, 1,113 empty bands, 150 eV screening cutoff): 36 s on 16 vCPUs (AMD EPYC).", "Our DFT code, DD-RSH-CAM single point (12 atoms, 4×4×4 k-mesh): 2.5 min on 16 vCPUs (AMD EPYC).", "Our DFT code, DD-RSH-CAM's screened stand-in single point with band energies (12 atoms, 4×4×4 k-mesh, bands at 1 k-point): 2.3 min on 16 vCPUs (AMD EPYC).", "Our DFT code, r²SCAN single point (12 atoms, 36 k-points): 12 s on 4 vCPUs (AMD EPYC).", "Our DFT code, HSE06 single point with band energies (12 atoms, 4×4×4 k-mesh, bands at 1 k-point): 2.1 min on 16 vCPUs (AMD EPYC).", "Our DFT code, r²SCAN single point with band energies (12 atoms, 80 k-points, bands at 4 k-points): 18 s on 4 vCPUs (AMD EPYC).", "Our DFT code, r²SCAN DFPT Γ-point phonons, permittivity and Born charges with their ground state (12 atoms, 96 k-points, 8×8×8 k-mesh for the density and further k-points of its own for the field's response): 4.8 min on 16 vCPUs (AMD EPYC).", "pydefect, finite-size charge corrections, 5 runs: 2 s each on 4 vCPUs, summing to 10 s.", "Its runs, timed or not, include those on the perfect crystal, and the semilocal search for the defect's structures."]}}